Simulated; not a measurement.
{"formula": "Cs2Ge2S5", "space_group": "C2/c", "property": "effective masses", "method": {"name": "r²SCAN+rVV10 without spin–orbit coupling or phonons, as the bare bands' conductivity masses, averaged over each edge's carriers at 300 K", "program": "The DFT code and BoltzTraP2 26.3.1", "known_error": "We have no test on bands as narrow as its holes', whose masses depend strongly on the functional, and whose real carriers often hop as small polarons, while in our tests the electrons' masses of 12 semiconductors were 8% off HSE06's."}, "notes": ["A carrier's mass is the harmonic mean over directions.", "The distance to the next band is the least at one k-point, among the states within 0.1 eV of the edge.", "A density-of-states mass gives the effective density of states at 300 K, and can lie under the conductivity mass where a band isn't parabolic.", "Coordinates of k are in the reciprocal axes of the conventional cell.", "The remaining notes are on the crystal's structure and ground state.", "The gap in r²SCAN+rVV10 is typically 20 to 30% too narrow, by our tests."], "values": {"electron_mass_mₑ": 1.0, "electron_masses_by_direction_mₑ": {"at 4° from a": 0.82, "along b": 0.85, "at 4° from the normal to the ab plane": 2.0}, "electron_density_of_states_mass_mₑ": 0.91, "effective_density_of_conduction_states_at_300_K_per_cm3": 2.2e+19, "conduction_bottom_at": "Γ", "distance_to_the_next_conduction_band_eV": 0.0, "hole_mass_mₑ": 8.9, "hole_masses_by_direction_mₑ": {"at 6° from the normal to the bc plane": 5.3, "along b": 8.9, "at 6° from c": 25}, "hole_density_of_states_mass_mₑ": 7.8, "effective_density_of_valence_states_at_300_K_per_cm3": 5.5e+20, "valence_top_at": "near k = (0.12, 0, −0.29)", "distance_to_the_next_valence_band_eV": 0.0}, "structure": {"cell": {"a": 15.642, "b": 15.832, "c": 9.477, "beta": 107.64}, "sites": [["Cs", "8f", 0.1349, 0.0695, 0.1443], ["Cs", "8f", 0.1524, 0.3635, 0.376], ["Ge", "8f", 0.0648, 0.2044, 0.6227], ["Ge", "8f", 0.1069, 0.3693, 0.9009], ["S", "4e", 0, 0.5488, 0.25], ["S", "4e", 0, 0.8817, 0.25], ["S", "8f", 0.0438, 0.2832, 0.0298], ["S", "8f", 0.1149, 0.1307, 0.4778], ["S", "8f", 0.1721, 0.2858, 0.7687], ["S", "8f", 0.2065, 0.443, 0.0524]], "relaxed_in": "r²SCAN+rVV10", "starting_structure": "a measured one from the Crystallography Open Database"}, "ground_state": {"method": "r²SCAN+rVV10", "program": "dft", "energy_above_hull_meV_per_atom": 0, "magnetic_order": "none"}, "run_times": {"this_property": ["r²SCAN+rVV10 single point with band energies, 7 runs (36 atoms, 12 k-points): from 11 s (bands at 1 k-point) to 2.0 min (bands at 320 k-points) on 16 vCPUs (AMD EPYC), summing to 7.3 min.", "BoltzTraP2, band interpolation and Boltzmann transport (36 atoms, 18 bands, 336 irreducible k-points): 9 s on 4 vCPUs (AMD EPYC).", "Together these used 2.0 vCPU-hours."]}}